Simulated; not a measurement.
{"material": "amorphous Sn₅₃Zn₂₄Ga₂₃ oxide", "family": "amorphous oxide semiconductors", "design": {"base": "Sn", "second": "Ga", "second_percent": 23, "third": "Zn", "third_percent": 24, "fourth": null, "fourth_percent": 0}, "nominal_atomic_percent": {"Ga": 8.7, "O": 62.19, "Sn": 20.04, "Zn": 9.07}, "method": "One cell of this glass, which learned potentials quenched from the melt and DFT then relaxed. One cell's values scatter about the glass's. Springs kept the hot anions from pairing. So fast a quench leaves more disorder than a real glass has, and the composition may really crystallise or unmix. VASP then calculated the cells in r²SCAN+rVV10 at one k-point, without spin. A cell counts as relaxed if no force is over 0.15 eV/Å. A learned potential proposes how the ions follow a strain or a field, and directions in which it slides are pinned. That can leave one cell's modulus a fifth too high. The moduli are Voigt's averages, an upper bound. Neighbours are counted within 1.32 times the cation's usual distance to its three nearest anions, and their means are over the cations. The mean bond length averages each kind of bond's median. The formation energy is from the elements' crystals and molecules, whose runs had their own cutoff and k-meshes, with no correction. The electrons' responses are plain r²SCAN's. The spectrum is of independent electrons on a finer mesh, with the empty bands raised by HSE06's shift. Tauc's line is fitted where α is 30,000 to 200,000 per cm, and no gap is given where it ends well below the cells' lowest transitions. The index is at 633 nm, from ε∞ in a finite field, with that spectrum's dispersion.", "check_against_measurements": {"summary": "Against measurements on dense films and bulk glasses of oxides and oxynitrides, this method's mean error, and its root-mean-square error in a change, were: density 1% low and 5% (45 cases); Young's modulus 18% low and 21% (29 cases); index 1% high and 3% (34 cases); dielectric constant κ 3% low and 37% (76 cases); Tauc gap 13% low and 23% (31 cases, and 1 with no value). Over amorphous materials of all sorts, they were 1% high and 2% for 50 bond lengths, and 1% high and 13% for 53 coordination numbers. No formation energy or thermal conductivity was compared.", "properties": {"density": {"bar": "met", "least_change_taken_as_resolved": "12%"}, "Young's modulus": {"bar": "missed, with an error in a change of 21% (23% among films), against a bar of 11% and 64% for predicting no change", "least_change_taken_as_resolved": "26%"}, "refractive index": {"bar": "missed, with an error in a change of 4.1% among films, against a bar of 3.5% and 19% for predicting no change", "least_change_taken_as_resolved": "7%"}, "dielectric constant κ": {"bar": "missed, with an error in a change of 37% (45% among films), against a bar of 15% and 90% for predicting no change", "least_change_taken_as_resolved": "57%"}, "mean bond length": {"bar": "missed, with an error in a change of 2.7% among films, against a bar of 2% and 22% for predicting no change", "least_change_taken_as_resolved": "4%"}, "mean coordination number": {"bar": "missed, with an error in a change of 13% (15% among films), against a bar of 10% and 69% for predicting no change", "least_change_taken_as_resolved": "17%"}}}, "atoms_in_the_cell": {"Ga": 10, "O": 64, "Sn": 20, "Zn": 9}, "density_g_per_cm3": 6.389, "youngs_modulus_gpa": 132.451, "mean_coordination": 5.256, "mean_bond_length_angstrom": 2.023, "formation_energy_ev_per_atom": -1.795, "bulk_modulus_gpa": 127.441, "shear_modulus_gpa": 49.915, "failures": [], "structure_from_the_learned_potential": {"cubic_cell_side_angstrom": 10.741, "positions_angstrom": {"Ga": [[5.301, 4.313, 8.726], [1.954, 2.761, 0.428], [8.418, 8.354, 1.298], [0.839, 9.48, 7.14], [1.186, 4.924, 8.744], [4.881, 1.084, 5.103], [7.967, 2.737, 9.581], [8.049, 6.076, 3.633], [10.641, 2.001, 7.403], [8.436, 9.059, 6.664]], "O": [[10.046, 2.023, 5.567], [9.004, 4.911, 4.848], [8.869, 2.744, 7.939], [5.868, 1.432, 1.652], [4.401, 6.756, 9.827], [8.505, 1.239, 10.476], [0.153, 2.571, 0.774], [8.755, 9.894, 2.347], [1.947, 4.545, 10.568], [3.102, 0.656, 4.357], [3.549, 4.46, 5.212], [3.948, 8.991, 0.299], [9.689, 8.297, 9.102], [1.797, 9.169, 9.228], [0.779, 10.11, 5.36], [4.231, 6.554, 7.04], [7.905, 6.633, 1.888], [6.601, 5.001, 7.538], [8.752, 2.177, 2.77], [2.42, 0.212, 1.175], [5.077, 10.071, 5.903], [7.685, 9.205, 10.488], [8.154, 4.185, 10.705], [3.66, 7.446, 4.448], [9.267, 5.441, 7.308], [4.24, 9.496, 3.071], [3.171, 1.954, 9.968], [1.105, 8.528, 3.111], [10.283, 5.752, 9.753], [7.03, 6.687, 10.084], [1.817, 6.67, 9.061], [2.582, 5.388, 2.409], [0.962, 3.067, 8.558], [1.105, 6.159, 4.501], [1.224, 3.039, 3.833], [6.393, 8.679, 1.762], [8.66, 9.943, 5.108], [5.171, 8.748, 8.431], [10.167, 7.639, 1.129], [1.989, 7.307, 0.944], [4.778, 2.583, 3.878], [2.354, 8.412, 6.686], [5.039, 6.361, 1.701], [10.203, 8.215, 6.636], [6.213, 2.703, 9.095], [10.454, 0.121, 7.934], [6.56, 0.703, 4.088], [5.311, 0.173, 9.834], [7.581, 7.571, 7.278], [5.102, 4.406, 10.707], [7.648, 10.384, 7.816], [1.16, 5.512, 6.878], [9.485, 7.373, 4.113], [3.579, 4.126, 8.187], [0.146, 0.441, 3.109], [3.227, 2.745, 1.767], [10.443, 10.265, 0.114], [6.543, 6.886, 4.484], [6.951, 4.487, 2.748], [4.89, 1.793, 6.87], [1.66, 1.758, 6.562], [3.272, 0.169, 8.089], [7.272, 2.765, 5.261], [10.29, 5.052, 2.321]], "Sn": [[5.761, 8.478, 10.398], [1.15, 1.247, 4.704], [10.334, 6.351, 5.798], [9.836, 0.941, 1.431], [5.425, 10.696, 7.795], [3.152, 10.587, 10.095], [3.042, 2.255, 7.867], [3.406, 5.766, 0.54], [10.185, 9.374, 3.884], [0.781, 6.606, 2.536], [3.082, 3.749, 3.477], [2.766, 6.161, 5.724], [6.707, 5.318, 0.894], [5.196, 7.714, 3.189], [9.043, 10.307, 9.401], [8.585, 6.601, 8.813], [3.355, 7.78, 8.383], [8.057, 3.987, 6.545], [0.574, 7.807, 10.238], [6.715, 2.571, 3.197]], "Zn": [[5.249, 2.024, 10.663], [2.59, 9.146, 1.959], [8.37, 1.095, 5.096], [3.836, 0.918, 2.415], [6.036, 6.72, 6.444], [10.07, 3.537, 3.553], [6.612, 10.459, 2.419], [10.057, 4.43, 0.518], [3.357, 9.367, 5.052]]}}, "structure_relaxed_by_dft": {"cubic_cell_side_angstrom": 10.678, "positions_angstrom": {"Ga": [[5.08, 4.594, 8.389], [1.722, 2.669, 0.107], [8.607, 8.467, 1.298], [1.088, 9.348, 7.235], [1.553, 4.684, 8.576], [4.939, 1.06, 4.858], [7.514, 2.761, 9.627], [8.036, 6.24, 3.649], [10.417, 2.041, 7.64], [8.703, 9.026, 6.818]], "O": [[9.911, 2.125, 5.76], [8.971, 4.972, 4.863], [8.517, 2.638, 7.995], [6.362, 1.789, 1.36], [4.442, 5.931, 9.571], [8.497, 1.404, 10.405], [0.104, 2.646, 0.979], [8.744, 9.921, 2.473], [2.046, 4.462, 10.472], [3.019, 1.19, 4.359], [3.522, 4.16, 5.133], [3.832, 8.429, 10.173], [9.458, 8.296, 9.02], [1.485, 9.17, 9.1], [1.16, 10.065, 5.465], [4.41, 6.119, 6.957], [7.705, 6.993, 1.945], [6.784, 5.051, 7.654], [8.792, 2.212, 2.939], [2.422, 10.482, 0.947], [4.985, 9.914, 5.605], [7.719, 9.403, 10.621], [7.928, 4.352, 10.556], [3.716, 7.27, 4.406], [9.402, 5.259, 7.375], [3.804, 9.504, 3.158], [2.972, 1.71, 9.698], [1.155, 8.381, 3.256], [10.049, 5.876, 9.831], [6.902, 6.864, 10.067], [1.846, 6.558, 8.964], [2.538, 5.185, 2.452], [0.558, 3.113, 8.943], [1.108, 6.016, 4.484], [1.112, 3.072, 3.862], [5.905, 9.099, 1.644], [8.864, 10.004, 5.275], [5.426, 8.365, 8.097], [10.277, 7.746, 1.166], [1.997, 7.141, 0.921], [4.872, 2.584, 3.606], [2.548, 8.101, 6.737], [4.95, 6.734, 1.56], [10.42, 8.143, 6.608], [5.702, 2.969, 9.238], [10.316, 0.131, 7.885], [6.6, 0.743, 3.942], [5.247, 10.591, 9.623], [7.826, 7.417, 7.01], [4.992, 4.291, 0.954], [7.577, 10.243, 7.81], [1.283, 5.312, 6.801], [9.502, 7.384, 4.16], [3.345, 3.935, 8.026], [0.265, 0.449, 3.231], [3.04, 2.413, 1.567], [10.379, 10.342, 0.232], [6.527, 7.152, 4.428], [7.113, 4.709, 2.8], [5.072, 1.62, 6.735], [1.56, 1.93, 6.786], [3.308, 10.591, 7.783], [7.182, 2.848, 5.198], [10.061, 5.149, 2.216]], "Sn": [[5.862, 8.682, 10.293], [1.036, 1.388, 4.923], [10.35, 6.256, 5.858], [9.774, 1.005, 1.569], [5.489, 10.342, 7.521], [3.078, 10.323, 9.799], [3.306, 2.009, 7.654], [3.441, 5.614, 0.679], [10.239, 9.331, 3.995], [0.782, 6.497, 2.549], [3.042, 3.449, 3.37], [2.852, 5.913, 5.598], [6.616, 5.512, 0.979], [5.153, 7.943, 3.168], [9.035, 10.384, 9.416], [8.386, 6.422, 8.734], [3.584, 7.395, 8.363], [8.097, 3.942, 6.517], [0.485, 7.606, 10.042], [6.783, 2.756, 3.114]], "Zn": [[4.821, 2.434, 0.327], [2.407, 8.839, 1.866], [8.297, 1.148, 5.02], [3.252, 0.641, 2.464], [6.06, 6.992, 6.349], [10.012, 3.697, 3.492], [6.749, 0.035, 2.114], [9.89, 4.364, 0.401], [3.113, 9.154, 5.064]]}}, "run_times": ["melt and quench on the learned potential PET-MAD-S 1.6 (with VASP's single points, to correct its pressure), 6 runs (98 to 103 atoms): 2,459 to 4,750 s each on 16 vCPUs (AMD EPYC, Intel Xeon).", "r²SCAN+rVV10 relaxation in VASP, 6 runs (98 to 103 atoms): 599 to 4,884 s each on 16 vCPUs (AMD EPYC, Intel Xeon).", "r²SCAN response to a field in VASP, 4 runs (98 to 103 atoms): 2,396 to 3,598 s each on 16 vCPUs (AMD EPYC).", "r²SCAN+rVV10 force constants in VASP, 4 runs (98 to 103 atoms): 1,237 to 1,910 s each on 16 vCPUs (AMD EPYC, Intel Xeon).", "r²SCAN+rVV10 elastic constants in VASP, 6 runs (98 to 103 atoms): 2,168 to 2,970 s each on 16 vCPUs (AMD EPYC, Intel Xeon).", "HSE06 levels in VASP, 4 runs (98 to 103 atoms): 225 to 386 s each on 16 vCPUs (AMD EPYC).", "r²SCAN optical spectrum in VASP, 4 runs (98 to 103 atoms): 1,798 to 5,787 s each on 16 vCPUs (AMD EPYC)."]}